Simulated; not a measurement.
{"formula": "Ba2BiNbO6", "space_group": "C2/m", "property": "infrared spectrum", "method": {"name": "r²SCAN, from the harmonic vibrations at Γ and the Born charges", "program": "dft", "known_error": "In our tests of r²SCAN on 200 measured infrared and Raman lines of 41 crystals, half of the frequencies were within 1.6% and nine in ten within 7%, soft ones worst, but no intensity was compared with a measurement."}, "notes": ["By symmetry, the optical modes are 7Ag + 5Bg, seen in Raman spectra alone; and 6Au + 9Bu, seen in infrared spectra alone.", "Only a few kinds of bond are examined in naming a mode's motion, so it may also stretch others.", "The lines are at their harmonic, transverse frequencies. Stability away from Γ wasn't calculated. Intensities are areas, averaged over directions and for a mole of the formula as it's written. A relative one has the largest as 100, and is null where symmetry forbids the line. Brackets give the direction of the field that is absorbed. Only the main shares of the kinetic energy are given.", "The values leave out spin–orbit coupling.", "The remaining notes are on the crystal's structure and ground state.", "With spin–orbit coupling a gap in r²SCAN is usually too narrow, so it needn't be nearer the real one than the gap without."], "caution": "Some of these results are doubtful; see the notes after them.", "values": {"infrared_active_lines": 15, "strongest_line_cm-1": 41, "its_intensity_km_per_mol": 3450, "total_intensity_km_per_mol": 18451, "highest_polar_longitudinal_frequency_cm-1": 648, "lines": [{"frequency_cm-1": 41, "symmetry": "Bu (⊥ b)", "relative_intensity": 100, "raman_active": false, "kinetic_energy": "O 66%, Bi 32%", "motion": "stretches Bi–O"}, {"frequency_cm-1": 54, "symmetry": "Au (∥ b)", "relative_intensity": 93, "raman_active": false, "kinetic_energy": "O 80%"}, {"frequency_cm-1": 57, "symmetry": "Bg", "relative_intensity": null, "raman_active": true, "kinetic_energy": "O 92%", "motion": "turns NbO₆ groups"}, {"frequency_cm-1": 61, "symmetry": "Bg", "relative_intensity": null, "raman_active": true, "kinetic_energy": "O 90%", "motion": "turns NbO₆ groups"}, {"frequency_cm-1": 70, "symmetry": "Bu (⊥ b)", "relative_intensity": 79, "raman_active": false, "kinetic_energy": "O 47%, Bi 47%"}, {"frequency_cm-1": 100, "symmetry": "Ag", "relative_intensity": null, "raman_active": true, "kinetic_energy": "Ba 99%"}, {"frequency_cm-1": 102, "symmetry": "Au (∥ b)", "relative_intensity": 2, "raman_active": false, "kinetic_energy": "Ba 49%, Bi 45%"}, {"frequency_cm-1": 102, "symmetry": "Bg", "relative_intensity": null, "raman_active": true, "kinetic_energy": "Ba 81%, O 19%"}, {"frequency_cm-1": 105, "symmetry": "Bu (⊥ b)", "relative_intensity": 5, "raman_active": false, "kinetic_energy": "Ba 58%, Bi 25%"}, {"frequency_cm-1": 108, "symmetry": "Ag", "relative_intensity": null, "raman_active": true, "kinetic_energy": "Ba 97%"}, {"frequency_cm-1": 122, "symmetry": "Bu (⊥ b)", "relative_intensity": 24, "raman_active": false, "kinetic_energy": "Ba 54%, O 28%"}, {"frequency_cm-1": 168, "symmetry": "Au (∥ b)", "relative_intensity": 6, "raman_active": false, "kinetic_energy": "O 98%", "motion": "bends NbO₆ groups"}, {"frequency_cm-1": 173, "symmetry": "Au (∥ b)", "relative_intensity": 0, "raman_active": false, "kinetic_energy": "O 94%", "motion": "bends NbO₆ groups"}, {"frequency_cm-1": 184, "symmetry": "Ag", "relative_intensity": null, "raman_active": true, "kinetic_energy": "O 97%", "motion": "turns NbO₆ groups"}, {"frequency_cm-1": 222, "symmetry": "Bu (⊥ b)", "relative_intensity": 8, "raman_active": false, "kinetic_energy": "O 90%", "motion": "bends NbO₆ groups"}, {"frequency_cm-1": 274, "symmetry": "Au (∥ b)", "relative_intensity": 33, "raman_active": false, "kinetic_energy": "Nb 78%"}, {"frequency_cm-1": 277, "symmetry": "Bu (⊥ b)", "relative_intensity": 33, "raman_active": false, "kinetic_energy": "Nb 72%, O 18%"}, {"frequency_cm-1": 279, "symmetry": "Bu (⊥ b)", "relative_intensity": 45, "raman_active": false, "kinetic_energy": "Nb 75%"}, {"frequency_cm-1": 349, "symmetry": "Bg", "relative_intensity": null, "raman_active": true, "kinetic_energy": "O 99%", "motion": "bends NbO₆ groups"}, {"frequency_cm-1": 352, "symmetry": "Au (∥ b)", "relative_intensity": 43, "raman_active": false, "kinetic_energy": "O 99%"}, {"frequency_cm-1": 355, "symmetry": "Ag", "relative_intensity": null, "raman_active": true, "kinetic_energy": "O 100%", "motion": "bends NbO₆ groups"}, {"frequency_cm-1": 364, "symmetry": "Bu (⊥ b)", "relative_intensity": 33, "raman_active": false, "kinetic_energy": "O 99%"}, {"frequency_cm-1": 372, "symmetry": "Ag", "relative_intensity": null, "raman_active": true, "kinetic_energy": "O 100%", "motion": "bends NbO₆ groups"}, {"frequency_cm-1": 378, "symmetry": "Bu (⊥ b)", "relative_intensity": 32, "raman_active": false, "kinetic_energy": "O 99%"}, {"frequency_cm-1": 511, "symmetry": "Ag", "relative_intensity": null, "raman_active": true, "kinetic_energy": "O 100%", "motion": "stretches Nb–O antisymmetrically"}, {"frequency_cm-1": 513, "symmetry": "Bg", "relative_intensity": null, "raman_active": true, "kinetic_energy": "O 100%", "motion": "stretches Nb–O antisymmetrically"}, {"frequency_cm-1": 751, "symmetry": "Ag", "relative_intensity": null, "raman_active": true, "kinetic_energy": "O 100%", "motion": "stretches Nb–O symmetrically"}]}, "structure": {"cell": {"a": 10.46, "b": 6.044, "c": 6.111, "beta": 125.28}, "sites": [["Ba", "4i", 0.2489, 0, 0.744], ["Bi", "2a", 0, 0, 0], ["Nb", "2d", 0, 0.5, 0.5], ["O", "4i", 0.271, 0, 0.2066], ["O", "8j", 0.0351, 0.2675, 0.3075]], "relaxed_in": "r²SCAN", "starting_structure": "a calculated one from the Alexandria database"}, "ground_state": {"method": "r²SCAN", "program": "dft", "energy_above_hull_meV_per_atom": 22, "magnetic_order": "none"}, "notes_on_the_results": {"notes": ["The second strongest line, at 54 cm⁻¹, is 93% as strong as the strongest, so a small error could make them change places.", "The Born charges, as means over directions and each element's atoms, are 2.74 for Ba, 5.59 for Bi, 8.12 for Nb and −3.20 for O. A line's dipole needn't follow from the mean Born charges, since their principal values run from −6.03 to −1.66 for O.", "The polar mode at 41 cm⁻¹ is so soft that a small error in the forces would move it far.", "The remaining notes are on the crystal's structure and ground state.", "Without spin–orbit coupling, a wide gap in r²SCAN of an oxide of Bi is typically within about 10% of the measured edge of absorption."]}, "run_times": {"this_property": ["r²SCAN DFPT Γ-point phonons, permittivity and Born charges with their ground state (10 atoms, 105 k-points, further k-points of its own for the field's response): 68 s on 16 vCPUs (Intel Xeon).", "r²SCAN DFPT Γ-point phonons with their ground state (10 atoms, 7×7×7 k-mesh): 1.8 min on 16 vCPUs (Intel Xeon).", "Together these used 47 vCPU-minutes."]}}